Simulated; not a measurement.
{"capacitor": "A film of wurtzite Zn₀.₆₇Mg₀.₃₃O (0001), 8 cation planes thick, at the polar bulk's lattice, between Ta-ended TaN(111) electrodes", "model": "It's a periodic stack at 0 K, which starts as one domain with abrupt, coherent interfaces, though the search may move their outermost anions. One slab of the electrode joins the film's top to the next image's bottom, which shorts the capacitor. The cell's area is 27.2 Å², each plane has 3 of the film's cations, and the electrodes are strained onto it. The alloy is one ordered arrangement, with the same composition in every layer, and its rarer cations in zigzag chains of neighbours across the film, so its gap can differ from a random alloy's. Unless a change is named, the film starts stoichiometric, in whole bilayers. Polarisation is counted from the flat, layered form's, so it points to the metal-polar face.", "method": "Plane-wave PAW DFT in VASP 6.6.1 at 520 eV, with 6 irreducible k-points, Gaussian smearing of 0.15 eV and no spin. For each face the learned potential PET-MAD proposed structures, from a basin-hopping search of the registry and the outermost atoms' places, at one orientation of the electrode. Where it found several low ones, they were ranked by three DFT steps each, in a film of 6 cation planes whose middle was held as in the bulk. The whole stack's atoms and its third cell vector were then relaxed in r²SCAN+rVV10, with PET-MAD proposing the steps. Every other method is a single point on that structure. A barrier is the distance from the Fermi level to the film's band edge, extrapolated to its outermost cations along the straight line of the electrostatic potential at its middle's atoms, whose slope is the field. In a polar (001) fluorite that line is fitted with a tail from each face, which falls to 31% a plane, so its field is the one that the middle would have without the faces' distortions. r²SCAN+rVV10's edges are those of a crystal that repeats the film's middle, on a Γ-centred mesh and without spin–orbit coupling. Each other method's edges are those, moved by its difference from r²SCAN+rVV10 in the bulk. r²SCAN+rVV10, PBEsol, LDA and RPBE, whose gaps are too small, are each self-consistent in the whole stack. The values with HSE06's edges keep r²SCAN+rVV10's potential and Fermi level in the stack. The polarisation is the Berry phase of the crystal that repeats the middle, and the displacement field adds the electrons' response to the film's field, by PBEsol's optical permittivity. A layer's offset is null where it lacks a fifth or more of the bulk's anions. A contact is a pair within 1.2 times the sum of its covalent radii, and isn't a bond where anions lie between two metals.", "known_errors": "These ideal interfaces miss our marks against measured ones, which are rough, oxidised and full of defects. Our 52 barriers with HSE06's edges are a mean of 0.6 eV (28%) off, counting three that we couldn't calculate as wholly wrong, and their changes between electrodes 0.47 eV (94%), with 71% of signs right. In GaN the Fermi level always came out too near the valence band, by up to 1.2 eV. In our own tests, HSE06 in the whole stack differed from its edges alone by a mean of 0.15 eV, and by up to 0.7 (25%). An electrode twice as thick moved two stacks' barriers by up to 0.07 eV (3%), and Quantum ESPRESSO matched VASP's PBEsol barriers to a mean of 0.01 eV (under 1%). The barriers' changes on switching also miss our mark. Eight are a mean of 0.7 eV (130%) from measured ones, which is worse than guessing no change. SrRuO₃'s screening length on BaTiO₃ is 2.1 and 3.4 times two measured ones. An electrode twice as thick moved two stacks' changes by 0.05 eV (14 and 10%). Faces of nearly the same energy can have very different barriers, and the search can miss a lower one. Between HfO₂, Hf₀.₅Zr₀.₅O₂ and ZrO₂ on one electrode, beyond the usual shift between those films, 30% of the barriers differed by over 0.25 eV (14% of their mean), and the worst by 2.5 eV, which can reverse the change on switching. So such a difference may come from the face that was found, and not from the film or electrode.", "numerical_checks": "The relaxation took 8 DFT points, and left a largest force of 0.021 eV/Å. A single point with spin ended with no moment over 0.05 µB. A finer k-mesh moves PBEsol's barriers by up to 0.004 eV (0.2% of its gap), and the voltage across the film from -0.418 to -0.418 V (by 0%).", "doubts": ["Some of these results are doubtful; see the notes after them."], "the_film's_bulk": {"lattice": "stress-free", "atoms_in_its_cell": 12, "that_cell's_r²SCAN+rVV10_edges_A": [5.607, 5.609, 5.167], "angles_deg": [90.0, 90.0, 120.0], "gaps_eV": {"r²SCAN+rVV10": 2.15, "PBEsol": 1.62, "LDA": 1.66, "RPBE": 1.83, "HSE06": 3.45}, "the_polar_phase's_r²SCAN+rVV10_polarisation_across_the_film_uC_per_cm2": 82.8, "its_PBEsol_optical_permittivity": 4.1}, "the_electrodes": {"crystal": "rock-salt TaN", "face": "Ta-ended TaN(111)", "r²SCAN+rVV10_bulk_a_b_c_A": [4.387, 4.387, 4.387], "principal_strains_to_fit_the_film_percent": [4.4, 4.4], "atomic_planes": 7, "atoms_in_its_first_plane": {"Ta": 3}}, "on_switching": {"about": "The downward state is the upward one inverted. Each polarity has its own lowest interfaces, so these include any change in their bonding or registry, which a real electrode may not follow. The effective screening length is ε₀ times the barrier's change over the displacement field's, and is negative where that bonding outweighs the imperfect screening.", "either_electrode": {"electron_barrier_with_the_polarisation_pointing_away_less_towards_it_eV": {"r²SCAN+rVV10": 0.46, "PBEsol": 0.42, "LDA": 0.39, "RPBE": 0.42, "the_methods_agree_in_sign": "yes", "PBEsol_on_a_finer_k-mesh": 0.42}, "r²SCAN+rVV10_effective_screening_length_A": 0.025}}, "polarised_upwards": {"outcome": "It stays polar, with 98% of the bulk's polarisation across its middle.", "between_the_outermost_cation_planes_A": 17.64, "barriers_at_the_bottom_and_top_eV": {"HSE06's edges on r²SCAN+rVV10's line-up": {"for_electrons": [0.45, 0.0], "for_holes": [3.01, 3.46]}, "r²SCAN+rVV10": {"for_electrons": [0.06, -0.4], "for_holes": [2.09, 2.55]}, "PBEsol": {"for_electrons": [-0.22, -0.64], "for_holes": [1.85, 2.27]}, "LDA": {"for_electrons": [-0.22, -0.61], "for_holes": [1.89, 2.27]}, "RPBE": {"for_electrons": [-0.08, -0.5], "for_holes": [1.91, 2.34]}, "PBEsol_on_a_finer_k-mesh": {"for_electrons": [-0.22, -0.63], "for_holes": [1.84, 2.26]}}, "upward_field_in_the_film_MV_per_cm": {"r²SCAN+rVV10": -2.6, "PBEsol": -2.4, "LDA": -2.2, "RPBE": -2.4}, "r²SCAN+rVV10_in_the_middle": {"upward_polarisation_of_its_structure_at_no_field_uC_per_cm2": 81.2, "upward_displacement_field_uC_per_cm2": 80.2, "strain_across_the_film_percent": -0.1}, "r²SCAN+rVV10_cation_planes_from_the_bottom": {"height_A": [0.0, 2.58, 5.15, 7.73, 10.31, 12.89, 15.53, 17.64], "cations'_offset_above_their_layer's_anions_A": [0.85, 0.6, 0.6, 0.6, 0.6, 0.59, 0.65, -1.05], "that_offset_in_the_bulk_A": [0.61, 0.61, 0.61, 0.61, 0.61, 0.61, 0.61, 0.61], "states_at_the_Fermi_level_per_eV_and_cation": [0.069, 0.0048, 0.00065, 0.00017, 0.00033, 0.0026, 0.024, 0.041], "cations'_mean_Bader_charge_e": [0.98, 1.4, 1.41, 1.41, 1.41, 1.4, 1.01, 0.73]}, "r²SCAN+rVV10_interfaces": {"bottom": {"outermost_cations_to_the_electrode's_first_plane_A": 2.44, "that_plane's_buckling_A": 0.21, "outermost_non-metals'_heights_beyond_those_cations_A": {"O": [0.39, 0.4, 1.77]}, "contacts_from_the_film_to_the_electrode": [{"pair": "O–Ta", "per_nm2": 18.4, "shortest_and_mean_A": [1.98, 2.04]}, {"pair": "Zn–Ta", "per_nm2": 22.0, "shortest_and_mean_A": [2.86, 3.02]}, {"pair": "Mg–Ta", "per_nm2": 11.0, "shortest_and_mean_A": [3.12, 3.25]}], "this_face_has_reacted": "The electrode took 1 of the film's O in each cell, against 3 of its cations in a plane.", "Bader_charge_of_the_electrode's_nearer_half_e_per_nm2": 7.54, "outermost_non-metals'_mean_Bader_charges_e": {"O": -1.36}, "search": "PET-MAD relaxed 192 structures, and DFT tried 3. In J/m² over the chosen one they had 0.00, 0.41, 0.25 in r²SCAN+rVV10, roughly, and 0.00, 0.20, 0.29 on PET-MAD."}, "top": {"outermost_cations_to_the_electrode's_first_plane_A": 2.71, "that_plane's_buckling_A": 0.17, "outermost_non-metals'_heights_beyond_those_cations_A": {"O": [-0.43, 1.75, 1.83]}, "contacts_from_the_film_to_the_electrode": [{"pair": "O–Ta", "per_nm2": 22.0, "shortest_and_mean_A": [2.15, 2.18]}, {"pair": "Zn–Ta", "per_nm2": 18.4, "shortest_and_mean_A": [2.79, 3.09]}, {"pair": "Mg–Ta", "per_nm2": 11.0, "shortest_and_mean_A": [3.48, 3.53]}], "this_face_has_reacted": "The electrode took 2 of the film's O in each cell, against 3 of its cations in a plane.", "Bader_charge_of_the_electrode's_nearer_half_e_per_nm2": 8.91, "outermost_non-metals'_mean_Bader_charges_e": {"O": -1.42}, "search": "PET-MAD relaxed 192 structures, and DFT tried 4. In J/m² over the chosen one they had 0.05, 0.00, 0.18, 0.08 in r²SCAN+rVV10, roughly, and -0.11, 0.00, 0.14, 0.15 on PET-MAD."}}, "r²SCAN+rVV10_structure": {"formula": "O24Mg8Zn16Ta12N9", "cell_A": [[5.607, 0.0, 0.0], [-2.804, 4.858, 0.0], [-1.618, -0.179, 30.037]], "atoms_x_y_z_A": "Ta -0.16 0.35 -4.90; Ta -0.16 3.26 -4.78; Ta 2.83 1.79 -4.74; N 3.52 3.61 -3.80; N 0.85 4.86 -3.68; N 1.00 1.71 -3.61; Ta -1.06 1.89 -2.59; Ta 1.87 0.02 -2.37; Ta 1.84 3.30 -2.37; O -0.11 0.22 -1.77; O 1.78 3.17 -0.40; O 1.98 0.07 -0.39; Zn 3.17 1.69 -0.08; Zn -0.22 2.97 -0.07; Mg 2.81 4.85 0.15; O 0.03 3.20 1.93; O 2.88 1.60 1.93; O -2.74 4.83 2.07; Zn 1.90 3.17 2.55; Mg -0.84 4.84 2.56; Zn -0.89 1.62 2.62; O -0.88 4.82 4.54; O 1.91 3.20 4.54; O -0.88 1.59 4.59; Mg -2.75 4.81 5.12; Zn 0.06 3.21 5.17; Zn 2.85 1.59 5.17; O -2.73 4.81 7.09; O 2.87 1.58 7.15; O 0.07 3.20 7.16; Mg -0.88 4.81 7.72; Zn -0.86 1.56 7.73; Zn 1.95 3.21 7.75; O -0.91 4.81 9.67; O -0.86 1.55 9.73; O 1.94 3.21 9.75; Zn 0.04 3.21 10.27; Zn 2.85 1.55 10.28; Mg -2.73 4.81 10.39; O 0.03 3.24 12.26; O 2.83 1.51 12.26; O -2.69 4.82 12.39; Zn 1.91 3.15 12.79; Zn -0.90 1.62 12.81; Mg -0.82 4.80 13.06; O 1.81 3.15 14.75; O 4.61 1.63 14.77; O -0.92 4.80 15.12; Mg 2.68 4.82 15.25; Zn 2.86 1.71 15.66; Zn 0.05 3.04 15.67; O 2.60 4.83 17.21; Mg -1.07 4.80 17.43; Zn 1.81 3.00 17.53; Zn -0.93 1.69 17.97; O 1.89 0.02 19.39; O 1.88 3.28 19.47; Ta -0.12 3.04 20.28; Ta 3.02 1.67 20.33; Ta -0.02 0.14 20.44; N 0.80 4.80 21.43; N 1.09 1.80 21.55; N -1.81 3.25 21.59; Ta 1.83 0.11 22.63; Ta 1.93 3.51 22.69; Ta -0.85 1.54 22.78; N 2.79 1.75 23.79; N 0.11 3.23 23.95; N -2.56 4.84 24.08"}}, "notes_on_the_results": {"doubts": ["In this stack, the bottom face reacted in the search and isn't abrupt, as the electrode took 1 of the film's O in each cell, against 3 of its cations in a plane.", "In this stack, the top face reacted in the search and isn't abrupt, as the electrode took 2 of the film's O in each cell, against 3 of its cations in a plane.", "In this stack, in r²SCAN+rVV10 a band edge at a face is within 0.3 eV of the Fermi level or past it, so carriers may spill into the film and screen it more than they would with the true gap."]}, "run_times": ["r²SCAN+rVV10 relaxation of the film's bulk crystal in VASP (12 atoms): 1,563 s on 32 vCPUs (AMD EPYC).", "r²SCAN+rVV10, PBEsol, LDA, RPBE, TASK band edges of the film's bulk crystal in VASP (12 atoms): 233 s on 32 vCPUs (AMD EPYC).", "HSE06 band edges of the film's bulk crystal in VASP (12 atoms): 1,247 s on 32 vCPUs (AMD EPYC).", "r²SCAN+rVV10 Berry phases and PBEsol optical permittivity of the film's bulk crystal in VASP (12 atoms): 594 s on 32 vCPUs (AMD EPYC).", "r²SCAN+rVV10 relaxation of an electrode's bulk crystal in VASP (8 atoms): 528 s on 16 vCPUs (AMD EPYC).", "search for an interface's structure with the learned potential PET-MAD, 2 runs (45 atoms): 159 to 221 s each on 32 vCPUs (AMD EPYC, Intel Xeon).", "first relaxation of a capacitor with the learned potential PET-MAD, 7 runs (57 to 69 atoms): 12 to 20 s each on 8 vCPUs (AMD EPYC).", "r²SCAN+rVV10 relaxation of a capacitor in VASP, with steps from PET-MAD, 7 runs (57 to 69 atoms): 1,448 to 2,255 s each on 32 vCPUs (AMD EPYC, Intel Xeon).", "r²SCAN+rVV10 single point of a capacitor in VASP, with Bader charges by critic2 (69 atoms): 1,057 s on 32 vCPUs (AMD EPYC).", "PBEsol, LDA, RPBE single points of a capacitor in VASP (69 atoms): 1,755 s on 32 vCPUs (AMD EPYC).", "PBEsol single point of a capacitor in VASP (69 atoms): 705 s on 32 vCPUs (AMD EPYC).", "r²SCAN+rVV10 single point of a capacitor with spin in VASP (69 atoms): 1,281 s on 32 vCPUs (AMD EPYC).", "r²SCAN+rVV10 band edges and Berry phase of a crystal that repeats the film's middle in VASP (12 atoms): 75 s on 32 vCPUs (AMD EPYC)."]}